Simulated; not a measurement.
{"formula": "C3H6N8O3", "space_group": "P2_1/c", "property": "Bader charges", "method": {"name": "r²SCAN+rVV10, with Bader's analysis of the density", "program": "our DFT code", "known_error": "In our tests on over 100 crystals, our DFT code's and VASP's mean charges of an element differed by 0.01 e in the median, and by about 0.3 e at most, in perchlorates, where our DFT code's match a calculation with all the electrons."}, "notes": ["Sites are numbered by element in the order of the structure's list, and are given only where an element's atoms differ by 0.05 e or more.", "A Bader charge is not an oxidation state: in a salt it's usually smaller, and in an alloy it also counts how the atoms share the space.", "Our own script averages the atoms' charges, and gives any maximum of the density on a bond between two like atoms of a non-metal or metalloid to those atoms.", "The remaining notes are on the crystal's structure and ground state.", "In a crystal of molecules, the gap in r²SCAN+rVV10 was typically 35 to 45% narrower than by G₀W₀ in our tests."], "structure": {"cell": {"a": 6.716, "b": 17.262, "c": 6.507, "beta": 110.39}, "sites": [["C", "4e", 0.0667, 0.1757, 0.3264], ["C", "4e", 0.0673, 0.0938, 0.294], ["C", "4e", 0.2438, 0.0486, 0.2834], ["H", "4e", 0.2988, 0.1239, 0.8324], ["H", "4e", 0.3199, 0.6117, 0.7296], ["H", "4e", 0.3823, 0.6711, 0.5504], ["H", "4e", 0.4676, 0.1301, 0.298], ["H", "4e", 0.4593, 0.5366, 0.229], ["H", "4e", 0.4937, 0.6864, 0.8272], ["O", "4e", 0.0304, 0.0239, 0.7634], ["O", "4e", 0.3055, 0.7032, 0.2869], ["O", "4e", 0.3986, 0.092, 0.785], ["N", "4e", 0.0408, 0.7046, 0.6836], ["N", "4e", 0.0963, 0.5483, 0.2359], ["N", "4e", 0.107, 0.7217, 0.2182], ["N", "4e", 0.1668, 0.2066, 0.8813], ["N", "4e", 0.1796, 0.5237, 0.748], ["N", "4e", 0.2386, 0.221, 0.3889], ["N", "4e", 0.4408, 0.0729, 0.3096], ["N", "4e", 0.4395, 0.6451, 0.706]], "relaxed_in": "r²SCAN+rVV10", "starting_structure": "a measured one from the Crystallography Open Database"}, "values": {"mean_charges_e": {"C": 0.96, "H": 0.52, "O": -0.59, "N": -0.53}, "charges_of_unlike_sites_e": {"C1": 1.01, "C2": 0.65, "C3": 1.21, "H1": 0.63, "H2": 0.53, "H3": 0.52, "H4": 0.48, "H5": 0.49, "H6": 0.49, "O1": -0.36, "O2": -0.65, "O3": -0.76, "N1": -0.12, "N2": -0.5, "N3": -0.22, "N4": -0.16, "N5": -0.62, "N6": -0.7, "N7": -1.28, "N8": -0.65}, "mean_basin_volumes_Å3": {"C": 6.9, "H": 2.4, "O": 13.9, "N": 12.4}}, "ground_state": {"method": "r²SCAN+rVV10", "program": "our DFT code", "energy_above_hull_meV_per_atom": 489, "magnetic_order": "none"}, "run_times": {"this_property": ["Our DFT code, r²SCAN+rVV10 single point with Bader charges (80 atoms, 60 k-points): 90 s on 16 vCPUs (Intel Xeon)."]}}